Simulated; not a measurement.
{"molecule": "HfCl2(NH2)", "what": "The cross section and rate for the ionisation of amidodichlorohafnium by electrons, with its polarisability, in the gas", "formula": "H2Cl2HfN", "ligands": {"NH2": "amido"}, "about": "Each species is calculated as one molecule in vacuum, in its lowest form found. Molecules are chosen to fill series, and some have never been made.", "series": ["The ions of MCl2(NH2), in the gas", "The ions of Hf(NH2)X2, in the gas", "The ions of HfCl2X, in the gas", "The ions of HfClₙ(NH2), in the gas", "The ions of HfCl₃₋ₙ(NH2)ₙ, in the gas", "The ions of HfCl2(NH2)ₙ, in the gas"], "method": {"structure": "The lowest form found of the neutral, a doublet, from starts that the learned potential OrbMol-v2 proposed. It was relaxed in ωB97X-D3(BJ), in PySCF.", "cross_section": "The binary-encounter-Bethe (BEB) model of Kim and Rudd (Phys. Rev. A 50, 3954), a formula with no fitted constant, on the binding and kinetic energies of Hartree–Fock orbitals from PySCF 2.15.1. Those are in def2-TZVP. The level with the largest share (100%) of the orbital that ωB97X-D3(BJ)'s ion lacks is moved to ωB97M-V's vertical ionisation energy, as is any that lies above that, and the others keep Hartree–Fock's energies, which are often too deep. The rates depend strongly on those levels, so they're rougher than the peak. It's the total over all the ions that a collision gives, but leaves out excitation followed by autoionisation. Orbitals of like energies are listed together. Atoms beyond Ne have that basis uncontracted, and SBKJC core potentials, after Huo and Kim (Chem. Phys. Lett. 319, 576). Ionisation from those cores is left out.", "on_G₀W₀'s_levels": "The same sum, on ωB97X-D3(BJ)'s orbitals in that basis, with their binding energies from PySCF's G₀W₀ (density-fitted, by analytic continuation), and with no level moved. Each estimates a band of the photoelectron spectrum, without spin–orbit coupling, though beyond about 20 eV a real band often breaks up into satellites. Levels that DFT puts deeper than 40 eV only keep DFT's energies, and are marked so. A level's make-up is Löwdin's, in the free atoms' orbitals. Each spin has levels of its own, which only roughly stand for the ion's multiplets.", "dipole_and_polarisability": "ωB97M-V without its VV10 term, in PySCF, with all electrons in x2c-TZVPPall and diffuse functions. The polarisability is the electronic part alone, from the dipole in small static fields."}, "checks_against_measurements": ["On 1 measured peak cross section of a transition metal's compound, BEB on Hartree–Fock's levels is off by 0.30 Å² (2.0%), but that is too few to judge. BEB on G₀W₀'s levels is off by 9.7%.", "The rates, and the cross sections away from the peak, aren't checked.", "On 23 measured first photoelectron bands of transition metals' compounds (mostly closed shells), G₀W₀ is off by a mean of 0.25 eV (2.6%) and at most 0.7 eV, which passes the limit of 5% that was set beforehand. Their deeper levels aren't checked.", "On 16 measured polarisabilities (of hydrides, halides, three metallocenes and OsO4), ωB97M-V is off by a mean of 0.31 Å³ (3.6%), which passes the limit of 6% that was set beforehand, as do its trends. It had no case like this one, so this counts as unchecked."], "vertical_ionisation_energy_eV": {"ωB97M-V": 7.3, "PBE0-D3(BJ)": 7.34, "r²SCAN-D4": 7.39, "B2GP-PLYP-D3(BJ)": 7.28, "CCSD(T)": 7.29}, "Hartree–Fock_orbitals_[binding_eV,kinetic_eV,electrons]": [[8.2, 25.6, 1, "moved to the ionisation energy"], [11.3, 36.2, 1], [11.7, 38.4, 1], [12.7, 22.5, 7], [12.9, 22.1, 1], [13.5, 25.8, 2], [14.3, 26.2, 2], [15.4, 39.7, 2], [17.9, 34.8, 2], [29.0, 16.1, 4], [30.4, 49.6, 2], [44.5, 44.5, 1], [45.8, 42.7, 5], [82.2, 33.1, 2], [423.1, 601.9, 2]], "BEB_cross_section_Å²": {"8 eV": 0.112, "10 eV": 0.437, "12 eV": 0.756, "15 eV": 2.28, "20 eV": 5.44, "30 eV": 9.37, "50 eV": 12.4, "70 eV": 12.9, "100 eV": 12.4, "200 eV": 9.72, "500 eV": 5.65, "1000 eV": 3.41}, "its_peak": {"eV": 70, "Å²": 12.9}, "BEB_rate_coefficient_for_Maxwellian_electrons_m³_per_s": {"kT = 2 eV": {"value": 5.7e-16, "with_the_methods'_highest_and_lowest_ionisation_energies": [5.5e-16, 5.8e-16]}, "kT = 3 eV": {"value": 3.6e-15, "with_the_methods'_highest_and_lowest_ionisation_energies": [3.5e-15, 3.6e-15]}, "kT = 5 eV": {"value": 2e-14, "with_the_methods'_highest_and_lowest_ionisation_energies": [2e-14, 2e-14]}, "kT = 10 eV": {"value": 9.7e-14, "with_the_methods'_highest_and_lowest_ionisation_energies": [9.6e-14, 9.7e-14]}}, "on_G₀W₀'s_levels": {"G₀W₀_levels_[binding_eV,kinetic_eV,electrons,make-up]": [[7.3, 25.3, 1, "65% Hf 5d, 32% Hf 6s"], [10.6, 38.3, 2, "86% N 2p"], [12.1, 23.0, 7, "93% Cl 3p"], [12.2, 22.3, 1, "87% Cl 3p"], [12.7, 26.1, 2, "87% Cl 3p"], [13.3, 27.6, 2, "72% Cl 3p"], [14.2, 38.8, 2, "58% N 2p"], [16.9, 35.6, 2, "64% N 2p, 31% H 1s"], [24.5, 16.2, 4, "89% Cl 3s"], [26.5, 50.1, 2, "59% N 2s, 28% H 1s"], [41.4, 43.2, 4, "98% Hf 5p", "DFT's"], [41.8, 42.8, 2, "96% Hf 5p", "DFT's"], [73.8, 33.6, 2, "98% Hf 5s", "DFT's"], [392.0, 601.4, 2, "100% N 1s", "DFT's"]], "BEB_cross_section_Å²": {"8 eV": 0.123, "10 eV": 0.455, "12 eV": 0.882, "15 eV": 3.03, "20 eV": 6.52, "30 eV": 10.8, "50 eV": 14.0, "70 eV": 14.5, "100 eV": 13.8, "200 eV": 10.7, "500 eV": 6.17, "1000 eV": 3.71}, "its_peak": {"eV": 68, "Å²": 14.5}, "BEB_rate_coefficient_for_Maxwellian_electrons_m³_per_s": {"kT = 2 eV": 6.9e-16, "kT = 3 eV": 4.4e-15, "kT = 5 eV": 2.4e-14, "kT = 10 eV": 1.1e-13}, "agreement": "Its first level, at 7.25 eV, is 1% below ωB97M-V's vertical ionisation energy without its spin–orbit shift. Its peak is 12% above that on Hartree–Fock's levels, and its rate at kT = 3 eV is 22% above theirs."}, "in_ωB97M-V": {"dipole_moment_D": 2.45, "mean_polarisability_Å³": 12.4}, "atoms_in_ωB97X-D3(BJ)_Å": "Hf 0.000 0.000 0.000; Cl -0.685 2.192 0.485; Cl 1.575 -0.705 -1.592; N -0.868 -1.450 1.086; H -0.683 -2.443 1.005; H -1.564 -1.312 1.809", "run_times": ["ωB97X-D3(BJ) relaxations of a neutral species, with its vibrations, and its single points in four functionals and with spin–orbit coupling, and its ions at that structure, its Hartree–Fock orbitals and its dipole in small fields, in PySCF (6 atoms): 669 s on 4 vCPUs (AMD EPYC).", "ωB97X-D3(BJ) single points of a neutral and its cation, with the neutral's Hartree–Fock orbitals and G0W0 levels, in PySCF (6 atoms): 37 s on 4 vCPUs (AMD EPYC)."]}